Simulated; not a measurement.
{"formula": "HfPt2Au", "space_group": "Pmmn", "property": "Mössbauer parameters", "of": {"nucleus": "197Au"}, "method": {"name": "r²SCAN", "program": "dft", "known_error": "Those of linear gold(I) were 11 to 38% too small, and those of square-planar gold(III) up to 1.9 mm/s off, most of all where the measured one is near zero."}, "notes": ["Spin–orbit coupling is left out, which can move the gradients at and beside Hf, Pt and Au. In our tests it moved some heavy elements' by next to nothing, and Bi's in Bi₂Se₃ by over half.", "The line was fitted to shifts from −1.47 to +2.45 mm/s, so one outside that range may be further off."], "structure": {"origin_choice": 2, "cell": {"a": 4.722, "b": 5.705, "c": 4.963}, "sites": [["Hf", "2a", 0.25, 0.25, 0.1709], ["Pt", "4e", 0.25, 0, 0.6742], ["Au", "2b", 0.25, 0.75, 0.1744]], "relaxed_in": "r²SCAN", "starting_structure": "a calculated one from the Alexandria database"}, "values": {"sites": {"Au": {"isomer_shift_mm_per_s": null, "quadrupole_splitting_mm_per_s": 1.98, "Vzz_1e21_V_per_m2": 18.6, "asymmetry": 0.2, "Vzz_axis": "along b (towards a neighbouring Hf)"}}}, "ground_state": {"method": "r²SCAN", "program": "dft", "energy_above_hull_meV_per_atom": 36, "magnetic_order": "none"}, "notes_on_the_results": {"notes": ["The parameters are for atoms at rest. Velocities are for the γ ray of 77.3 keV. The splitting has the sign of eQVzz, for the ground level's tabulated quadrupole moment Q of +547 mb (Stone, IAEA, INDC(NDS)-0833, 2021).", "At Au the isomer shift comes out as +2.46 mm/s.", "By Löwdin's projections in the DFT code, Au's d orbitals hold 9.59 electrons, and dxy + dx²−y² − (dxz + dyz)/2 − dz² is +0.04, with z along the axis of Vzz. These counts move charge from anions to cations, so they compare only between sites with like neighbours, and to about 0.03 electron. A positive imbalance makes Vzz more positive, but uneven p orbitals, which aren't counted, often outweigh it.", "The isomer shift is against a source in Pt, from the density at the nucleus by a straight line that is fitted to the measured shifts of 12 sites. It misses those by nearly a fifth of their range, so the shift isn't given as a value."]}, "run_times": {"this_property": ["r²SCAN single point with electric field gradients (8 atoms, 2,880 k-points): 3.0 min on 4 vCPUs (Intel Xeon).", "r²SCAN single point with electric field gradients on a coarser k-mesh as a check (8 atoms, 1,440 k-points): 92 s on 4 vCPUs (Intel Xeon).", "r²SCAN single point (8 atoms, 672 k-points): 41 s on 4 vCPUs (AMD EPYC).", "Together these used 21 vCPU-minutes."]}}